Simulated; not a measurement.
{"material": "amorphous HfSiO₄", "defect": "Fe in place of Hf", "method": "These results are calculated by density functional theory, in the hybrid HSE06 unless a key names another functional. The film is modelled by 6 periodic cells, with no surface, which were chosen from 8 for a low energy, a wide gap and few dangling bonds. First the learned potential PET-MAD-S 1.6 quenched them from the melt at about 70 K/ps, with springs to keep hot anions from pairing. r²SCAN then aged each by keeping whichever of over 100 local disturbances lowered it, and r²SCAN+rVV10 relaxed it to zero stress. Plain r²SCAN then relaxed its atoms once more. Each site is a random Hf atom of a cell. The film only relaxes about the defect, and isn't melted or annealed with it, so an impurity that was there during growth may be bonded otherwise. Our plane-wave PAW DFT code relaxed each charge at fixed volume and spin, first in r²SCAN (500 eV) from distorted starts and from the neighbouring charges' structures, and then in HSE06 (450 eV) from the best of those, at Γ. Spin–orbit coupling and zero-point motion are left out. Charged cells have Kumagai and Oba's correction, and vertical levels that of Gake et al., both in our own code, with the film's dielectric constants from perturbation theory in r²SCAN, at Γ in one to three of its cells.", "known_error": "In our tests, mostly on vacancies, H and main-group guests in oxides and nitrides, a site's thermodynamic level in HSE06 moved by 0.05 eV in VASP at the same structures (root mean square), by 0.2 in a cell four times as large, and by 0.2 with 60% more starts, which moved a mean of six sites by 0.1. Most hardly moved, and a few by 1 eV or more. Those starts moved HSE06's vertical levels by 0.4 eV, and formation energies in both HSE06 and r²SCAN by 0.2, apart from two sites in Si₃N₄. Where we compared them, HSE06's gaps of such cells lay from about 1.5 eV under measured ones (SiO₂ and AlN) to about 1 over (Nb₂O₅), so whether a level near an edge is in a real film's gap isn't settled.", "check_against_measurements": "In HSE06, eleven vertical levels in amorphous oxides were 0.9 eV from measured absorption, photoemission and detrapping energies (root mean square), which misses our bar of 0.6, though an absorption also has the attraction that these leave out. The error in a change was 1.2 eV, against 2.1 for predicting none. HSE06's thermodynamic levels in two silicate glasses failed against redox potentials in melts: under 80% of pairs were in order, and changes were worse than predicting none. A melt compensates each charge and these cells don't, and the errors follow the defect's charge, by about 1 eV for each unit.", "definitions": "A level is the Fermi level at which two relaxed charges are equal in energy, whatever barrier lies between them. A vertical level keeps the atoms of its first charge, and has no attraction between electron and hole. Each method's edges are its own highest filled and lowest empty levels of the same cell with nothing added. They can be tail states, and they and the film's own traps can lie on the miscoordinated atoms that a fast quench leaves. U is the level at which a charge gains an electron less that at which it loses one. It is given only at sites where every carrier is on or beside the defect, and the spin on the Fe changes in both steps with no bond between anions made or broken, so its mean needn't be the difference of the mean levels. A carrier counts as spread if under about half of it lies in a sphere of 15 atoms' volume. So small a cell can't hold a shallow, hydrogen-like state. A state with no unpaired electron is spin-restricted. Each method has its own state of each charge, which is the lowest that it found, except that one with a spread carrier has to be 0.7 eV lower to count, and one with a carrier trapped elsewhere 0.5 eV. Charges that weren't tried can be lower, as the film itself can trap further carriers. A bond is any contact within 0.45 Å of the covalent radii's sum that no third atom bridges at over 80°. Formation energies have the Fermi level at the method's own valence edge, and exchange atoms with bcc Fe and hcp Hf. They leave out what the glass itself gained, where undoing the defect shows a gain. If the Fe held all the change, its formal valence would be the charge plus 4. An atom's spin or share is that in its Voronoi cell.", "charges_tried": ["+1", "0", "−1", "−2", "−3"], "site": "4 of 6", "place_angstrom": [5.29, 6.45, 5.55], "bonds_of_the_Hf_that_was_there_in_r2scan": "O at 1.99, O at 2.00, O at 2.03, O at 2.07, O at 2.16, O at 2.55 Å", "the_host_cells_atoms_by_number_of_bonds_in_r2scan": {"Hf": {"5": 4, "6": 9, "7": 5}, "O": {"2": 37, "3": 33, "4": 2}, "Si": {"4": 18}}, "structure_before_relaxing_made_from_the_r2scan_host": {"lattice_angstrom": [[11.671, 0.136, -0.065], [0.136, 11.793, 0.113], [-0.066, 0.114, 11.023]], "positions_angstrom": {"Hf1": [11.41, 11.2, 8.56], "Hf2": [4.65, 9.94, 5.41], "Hf3": [6.62, 8.73, 2.95], "Hf4": [5.67, 0.86, 3.98], "Hf5": [9.27, 8.8, 1.05], "Hf6": [10.23, 3.2, 1.16], "Hf7": [3.83, 8.27, 1.97], "Hf8": [5.61, 5.52, 9.22], "Hf9": [6.31, 8.98, 8.08], "Hf10": [10.28, 2.3, 8.36], "Hf11": [6.39, 11.01, 0.47], "Hf12": [8.24, 10.66, 5.15], "Hf13": [5.71, 2.35, 0.66], "Hf14": [7.97, 11.83, 8.65], "Hf15": [9.15, 7.39, 5.7], "Hf16": [7.79, 4.68, 6.71], "Hf17": [9.25, 2.15, 4.93], "O18": [7.54, 10.64, 6.95], "O19": [0.67, 1.09, 8.43], "O20": [11.48, 3.58, 7.49], "O21": [1.17, 6.86, 9.68], "O22": [1.81, 2.32, 6.34], "O23": [0.93, 4.69, 5.54], "O24": [10.71, 7.82, 8.32], "O25": [3.38, 10.98, 4.02], "O26": [9.76, 3.53, 10.1], "O27": [8.96, 8.13, 10.3], "O28": [9.8, 1.26, 1.34], "O29": [9.29, 5.88, 3.7], "O30": [0.27, 10.84, 6.74], "O31": [4.72, 10.29, 7.57], "O32": [9.98, 5.2, 1.3], "O33": [6.14, 0.87, 2.03], "O34": [3.28, 0.73, 7.89], "O35": [2.2, 9.01, 2.75], "O36": [5.1, 0.8, 10.74], "O37": [0.75, 9.47, 9.25], "O38": [7.55, 3.04, 0.27], "O39": [1.28, 7.79, 7.23], "O40": [2.63, 3.85, 2.88], "O41": [7.49, 4.55, 8.91], "O42": [5.82, 8.44, 6.19], "O43": [0.48, 3.04, 1.47], "O44": [7.77, 3.82, 4.8], "O45": [8.24, 8.19, 7.69], "O46": [6.71, 10.28, 9.63], "O47": [8.19, 11.91, 10.83], "O48": [2.85, 3.02, 0.34], "O49": [10.01, 11.86, 4.85], "O50": [3.21, 7.4, 0.32], "O51": [4.95, 3.49, 9.88], "O52": [6.02, 0.78, 8.04], "O53": [11.15, 2.63, 5.03], "O54": [9.58, 10.19, 8.83], "O55": [1.72, 5.28, 0.78], "O56": [2.62, 9.2, 5.48], "O57": [9.0, 2.96, 6.75], "O58": [11.02, 7.04, 5.2], "O59": [4.76, 8.36, 3.94], "O60": [8.16, 2.05, 8.95], "O61": [5.77, 5.23, 7.15], "O62": [3.35, 5.34, 9.81], "O63": [4.64, 2.51, 4.15], "O64": [10.49, 0.72, 9.95], "O65": [5.55, 7.44, 8.97], "O66": [5.17, 9.63, 1.46], "O67": [9.67, 0.57, 7.51], "O68": [6.45, 5.68, 0.0], "O69": [5.45, 6.95, 2.13], "O70": [7.2, 4.95, 2.42], "O71": [1.85, 6.92, 4.72], "O72": [10.32, 10.45, 0.78], "O73": [4.59, 5.15, 4.21], "O74": [0.56, 10.4, 4.23], "O75": [7.75, 9.99, 1.79], "O76": [9.26, 3.27, 3.03], "O77": [0.17, 5.55, 3.18], "O78": [9.28, 5.81, 6.89], "O79": [6.27, 10.54, 4.17], "O80": [7.31, 6.32, 5.37], "O81": [7.77, 7.42, 1.72], "O82": [2.49, 3.04, 8.75], "O83": [10.49, 7.73, 2.14], "O84": [10.0, 9.55, 5.61], "O85": [8.04, 8.71, 4.37], "O86": [7.51, 0.94, 4.7], "O87": [4.97, 3.69, 1.9], "O88": [4.8, 0.22, 5.76], "O89": [3.67, 6.99, 6.59], "Si90": [9.37, 8.56, 8.81], "Si91": [6.72, 6.18, 1.47], "Si92": [3.33, 3.66, 9.94], "Si93": [0.61, 7.98, 8.66], "Si94": [10.43, 6.18, 2.49], "Si95": [9.82, 11.92, 0.34], "Si96": [11.12, 10.73, 5.34], "Si97": [4.7, 0.16, 7.4], "Si98": [4.22, 3.85, 3.33], "Si99": [2.11, 9.98, 4.02], "Si100": [0.49, 3.26, 6.1], "Si101": [2.05, 1.76, 7.84], "Si102": [0.53, 5.99, 4.7], "Si103": [2.3, 6.34, 10.68], "Si104": [8.12, 3.38, 9.85], "Si105": [1.89, 3.8, 1.45], "Si106": [8.33, 4.56, 3.47], "Si107": [2.34, 7.66, 6.06], "Fe108": [5.29, 6.45, 5.55]}}, "gap_in_hse06_ev": 5.93, "gap_in_r2scan_ev": 4.77, "levels": [{"charges": "+1/0", "above_valence_edge_in_hse06_ev": 1.2, "below_conduction_edge_in_hse06_ev": 4.73, "above_valence_edge_in_r2scan_ev": -0.25}, {"charges": "0/−1", "above_valence_edge_in_hse06_ev": 1.67, "below_conduction_edge_in_hse06_ev": 4.27, "above_valence_edge_in_r2scan_ev": 1.5}, {"charges": "−1/−2", "above_valence_edge_in_hse06_ev": 3.56, "below_conduction_edge_in_hse06_ev": 2.38, "above_valence_edge_in_r2scan_ev": 2.91}, {"charges": "−2/−3", "above_valence_edge_in_hse06_ev": 5.73, "below_conduction_edge_in_hse06_ev": 0.21, "above_valence_edge_in_r2scan_ev": 4.71}], "vertical_levels": [{"from_charge": "+1", "to_charge": "0", "above_valence_edge_in_hse06_ev": 4.11, "below_conduction_edge_in_hse06_ev": 1.82}, {"from_charge": "0", "to_charge": "−1", "above_valence_edge_in_hse06_ev": 3.41, "below_conduction_edge_in_hse06_ev": 2.53}, {"from_charge": "−1", "to_charge": "−2", "above_valence_edge_in_hse06_ev": 5.26, "below_conduction_edge_in_hse06_ev": 0.68}, {"from_charge": "−2", "to_charge": "−1", "above_valence_edge_in_hse06_ev": 2.06, "below_conduction_edge_in_hse06_ev": 3.88}, {"from_charge": "−3", "to_charge": "−2", "above_valence_edge_in_hse06_ev": 4.57, "below_conduction_edge_in_hse06_ev": 1.36}], "u_by_charge_in_hse06_ev": {"−1": 1.89, "−2": 2.17}, "states_in_hse06": [{"charge": "+1", "unpaired_electrons": 5, "carriers": "on or beside the defect", "lowest_of_the_charges_tried_at_fermi_levels": "below 1.20 eV", "formation_energy_in_r2scan_ev": 7.63, "correction_included_in_hse06_ev": 0.0, "bonds_of_the_added_Fe": "O at 1.86, O at 1.86, O at 1.96, O at 1.96 Å", "new_bonds_between_anions": ["O73–O80 at 1.42 Å"], "atoms_with_most_spin": [{"atom": "Fe108", "spin": 4.2}, {"atom": "O80", "spin": 0.27, "from_the_added_atom_angstrom": 1.9, "bonds": "O at 1.42, Fe at 1.86 Å"}, {"atom": "O89", "spin": 0.14, "from_the_added_atom_angstrom": 1.9, "bonds": "Si at 1.59, Fe at 1.86, Hf at 2.40 Å"}, {"atom": "O42", "spin": 0.13, "from_the_added_atom_angstrom": 2.0, "bonds": "Fe at 1.96, Hf at 2.06, Hf at 2.10 Å"}], "other_minima": [{"uncorrected_energy_over_this_in_hse06_ev": 0.45, "unpaired_electrons": 3, "carriers": "some trapped elsewhere in the film"}, {"uncorrected_energy_over_this_in_hse06_ev": 0.53, "unpaired_electrons": 5, "carriers": "some trapped elsewhere in the film"}, {"uncorrected_energy_over_this_in_hse06_ev": 0.65, "unpaired_electrons": 3, "carriers": "some trapped elsewhere in the film"}, {"uncorrected_energy_over_this_in_hse06_ev": 0.8, "unpaired_electrons": 5, "carriers": "some trapped elsewhere in the film"}], "unpaired_electrons_tried_in_either_method": [1, 3, 5], "starts": {"HSE06": 7, "r²SCAN": 22}, "largest_force_ev_per_angstrom": 0.04, "relaxed_positions_of_atoms_that_moved_over_0.15_angstrom": {"Hf2": [4.65, 9.72, 5.46], "Hf4": [5.43, 0.71, 3.97], "Hf15": [9.18, 7.62, 5.75], "Hf16": [7.41, 4.38, 6.73], "O25": [3.56, 11.24, 3.92], "O29": [9.13, 5.88, 3.76], "O31": [4.8, 10.15, 7.65], "O35": [2.23, 9.4, 2.59], "O39": [1.37, 7.94, 7.22], "O40": [2.51, 3.68, 2.82], "O42": [6.1, 8.37, 6.14], "O44": [7.6, 3.8, 4.78], "O45": [8.42, 8.2, 7.73], "O48": [2.71, 2.95, 0.25], "O56": [2.49, 9.49, 5.31], "O58": [10.9, 6.75, 5.55], "O59": [4.65, 8.57, 3.79], "O61": [5.56, 5.05, 7.27], "O65": [5.59, 7.35, 8.77], "O71": [1.65, 7.06, 4.74], "O73": [4.17, 5.18, 4.02], "O74": [0.65, 10.83, 4.13], "O77": [0.03, 5.53, 3.34], "O78": [7.98, 6.1, 6.25], "O80": [5.42, 5.57, 4.56], "O82": [2.61, 3.01, 8.65], "O83": [10.45, 7.74, 2.3], "O84": [10.11, 9.62, 5.38], "O87": [4.89, 3.56, 1.87], "O88": [4.8, 0.03, 5.82], "O89": [3.76, 7.66, 6.29], "Si90": [9.5, 8.6, 8.89], "Si94": [10.33, 6.17, 2.6], "Si96": [11.18, 10.89, 5.23], "Si98": [4.08, 3.7, 3.25], "Si99": [2.19, 10.37, 3.87], "Si102": [0.47, 5.94, 4.84], "Si107": [2.25, 7.96, 5.91], "Fe108": [5.28, 6.6, 6.1]}}, {"charge": "0", "unpaired_electrons": 4, "carriers": "on or beside the defect", "lowest_of_the_charges_tried_at_fermi_levels": "above 1.20 eV and below 1.67 eV", "formation_energy_in_r2scan_ev": 7.37, "bonds_of_the_added_Fe": "O at 1.76, O at 1.77, O at 1.78, O at 1.82, O at 2.20 Å", "atoms_with_most_spin": [{"atom": "Fe108", "spin": 3.41}, {"atom": "O89", "spin": 0.15, "from_the_added_atom_angstrom": 1.8, "bonds": "Si at 1.59, Fe at 1.77 Å"}, {"atom": "O65", "spin": 0.12, "from_the_added_atom_angstrom": 2.2, "bonds": "Hf at 2.00, Hf at 2.01, Fe at 2.20 Å"}, {"atom": "O80", "spin": 0.12, "from_the_added_atom_angstrom": 1.8, "bonds": "Fe at 1.76, Hf at 2.16, Hf at 2.27 Å"}], "other_minima": [{"uncorrected_energy_over_this_in_hse06_ev": 1.83, "unpaired_electrons": 4}], "unpaired_electrons_tried_in_either_method": [0, 2, 4], "starts": {"HSE06": 2, "r²SCAN": 18}, "largest_force_ev_per_angstrom": 0.039, "relaxed_positions_of_atoms_that_moved_over_0.15_angstrom": {"Hf2": [4.54, 10.03, 5.32], "Hf3": [6.4, 8.83, 2.82], "Hf4": [5.69, 1.01, 4.0], "Hf6": [10.08, 3.13, 1.15], "Hf7": [3.5, 7.15, 2.87], "Hf9": [6.44, 9.14, 8.04], "O21": [1.28, 6.99, 9.98], "O24": [10.83, 7.79, 8.47], "O25": [3.14, 10.88, 4.09], "O35": [2.12, 8.63, 2.95], "O36": [5.27, 0.85, 10.67], "O37": [0.9, 9.49, 9.17], "O39": [1.49, 7.52, 7.44], "O40": [2.44, 3.2, 2.66], "O43": [0.3, 2.72, 1.24], "O47": [8.32, 11.84, 10.73], "O48": [2.72, 2.76, 0.06], "O50": [3.18, 6.95, 0.91], "O52": [6.1, 0.83, 7.9], "O55": [1.55, 4.93, 0.71], "O56": [2.58, 9.09, 5.62], "O59": [4.65, 8.51, 3.92], "O61": [5.73, 5.09, 7.26], "O63": [4.72, 2.73, 4.03], "O65": [5.73, 7.34, 8.58], "O66": [5.39, 9.7, 1.36], "O69": [5.49, 6.96, 2.29], "O71": [1.91, 6.82, 4.83], "O73": [3.74, 5.27, 3.53], "O74": [0.46, 10.2, 4.23], "O75": [7.89, 10.08, 1.9], "O80": [7.13, 6.4, 5.68], "O82": [2.58, 3.16, 8.52], "O87": [4.76, 3.67, 1.65], "O88": [4.7, 0.34, 5.68], "O89": [3.81, 6.81, 6.54], "Si93": [0.74, 7.94, 8.8], "Si98": [3.94, 3.76, 3.05], "Si99": [2.0, 9.75, 4.07], "Si103": [2.28, 6.18, 10.92], "Si105": [1.74, 3.39, 1.22], "Si107": [2.45, 7.54, 6.18], "Fe108": [5.58, 6.73, 6.47]}}, {"charge": "−1", "unpaired_electrons": 5, "carriers": "on or beside the defect", "lowest_of_the_charges_tried_at_fermi_levels": "above 1.67 eV and below 3.56 eV", "formation_energy_in_r2scan_ev": 8.88, "correction_included_in_hse06_ev": 0.29, "bonds_of_the_added_Fe": "O at 1.84, O at 1.89, O at 1.95, O at 1.95 Å", "atoms_with_most_spin": [{"atom": "Fe108", "spin": 4.24}, {"atom": "O80", "spin": 0.2, "from_the_added_atom_angstrom": 1.9, "bonds": "Fe at 1.89, Hf at 2.15, Hf at 2.24 Å"}, {"atom": "O73", "spin": 0.2, "from_the_added_atom_angstrom": 1.8, "bonds": "Si at 1.61, Fe at 1.84 Å"}, {"atom": "O61", "spin": 0.16, "from_the_added_atom_angstrom": 1.9, "bonds": "Fe at 1.95, Hf at 2.07, Hf at 2.15 Å"}], "unpaired_electrons_tried_in_either_method": [1, 3, 5], "starts": {"HSE06": 2, "r²SCAN": 32}, "largest_force_ev_per_angstrom": 0.031, "relaxed_positions_of_atoms_that_moved_over_0.15_angstrom": {"Hf9": [6.45, 9.07, 8.0], "Hf12": [8.07, 10.55, 5.19], "O18": [7.74, 10.75, 7.08], "O24": [10.91, 7.93, 8.16], "O27": [9.2, 8.05, 10.23], "O35": [2.16, 9.15, 2.69], "O37": [0.94, 9.51, 9.17], "O39": [1.73, 7.66, 7.36], "O42": [6.38, 9.03, 6.0], "O45": [8.4, 8.21, 7.65], "O56": [2.5, 9.29, 5.42], "O59": [4.7, 8.56, 3.76], "O61": [5.68, 5.03, 7.19], "O65": [5.71, 7.42, 8.77], "O66": [5.14, 9.68, 1.3], "O71": [1.95, 6.82, 4.82], "O79": [6.26, 10.55, 3.99], "O80": [7.16, 6.32, 5.47], "O85": [8.11, 8.64, 4.17], "O88": [4.88, 0.06, 5.76], "O89": [4.12, 7.53, 6.19], "Si90": [9.55, 8.57, 8.75], "Si93": [0.79, 8.01, 8.63], "Si107": [2.54, 7.74, 5.99], "Fe108": [5.29, 6.09, 5.6]}}, {"charge": "−2", "unpaired_electrons": 4, "carriers": "on or beside the defect", "lowest_of_the_charges_tried_at_fermi_levels": "above 3.56 eV and below 5.73 eV", "formation_energy_in_r2scan_ev": 11.79, "correction_included_in_hse06_ev": 0.93, "bonds_of_the_added_Fe": "O at 1.91, O at 1.96, O at 2.06, O at 2.10 Å", "atoms_with_most_spin": [{"atom": "Fe108", "spin": 3.68}], "unpaired_electrons_tried_in_either_method": [0, 2, 4], "starts": {"HSE06": 1, "r²SCAN": 22}, "largest_force_ev_per_angstrom": 0.036, "relaxed_positions_of_atoms_that_moved_over_0.15_angstrom": {"Hf2": [4.49, 9.82, 5.45], "Hf3": [6.37, 8.8, 2.8], "Hf6": [10.04, 3.08, 1.14], "Hf7": [3.47, 7.05, 2.95], "Hf12": [8.04, 10.53, 5.13], "Hf17": [9.13, 2.08, 5.0], "O18": [7.65, 10.72, 7.02], "O21": [1.28, 7.06, 10.06], "O22": [1.75, 2.21, 6.23], "O23": [0.86, 4.57, 5.46], "O24": [10.85, 7.81, 8.51], "O25": [3.2, 10.79, 4.0], "O28": [9.73, 1.13, 1.38], "O29": [9.42, 5.79, 3.76], "O32": [10.17, 5.08, 1.42], "O35": [2.08, 8.54, 3.06], "O36": [5.23, 0.86, 10.67], "O37": [0.9, 9.55, 9.15], "O38": [7.7, 3.09, 0.32], "O39": [1.53, 7.49, 7.53], "O40": [2.37, 3.16, 2.59], "O42": [6.22, 8.86, 6.07], "O43": [0.28, 2.62, 1.15], "O48": [2.72, 2.74, 0.01], "O49": [9.82, 11.77, 4.83], "O50": [3.13, 6.84, 1.0], "O55": [1.47, 4.87, 0.63], "O56": [2.31, 9.26, 5.64], "O58": [11.14, 7.1, 5.28], "O66": [5.31, 9.68, 1.37], "O69": [5.45, 6.9, 2.29], "O71": [2.08, 6.74, 5.04], "O73": [3.7, 5.16, 3.57], "O74": [0.4, 10.3, 4.15], "O77": [0.37, 5.74, 3.23], "O79": [6.1, 10.56, 4.1], "O82": [2.6, 3.14, 8.48], "O85": [8.03, 8.71, 4.17], "O87": [4.76, 3.59, 1.7], "O88": [4.66, 0.16, 5.72], "O89": [4.0, 7.73, 6.58], "Si93": [0.74, 7.98, 8.86], "Si96": [10.98, 10.67, 5.28], "Si98": [3.87, 3.65, 3.05], "Si99": [1.95, 9.79, 4.04], "Si103": [2.25, 6.15, 10.93], "Si105": [1.69, 3.34, 1.15], "Si107": [2.45, 7.75, 6.27], "Fe108": [5.64, 6.86, 5.96]}}, {"charge": "−3", "unpaired_electrons": 3, "carriers": "on or beside the defect", "lowest_of_the_charges_tried_at_fermi_levels": "above 5.73 eV", "formation_energy_in_r2scan_ev": 16.5, "correction_included_in_hse06_ev": 1.66, "bonds_of_the_added_Fe": "O at 2.02, O at 2.06, O at 2.13, O at 2.21 Å", "atoms_with_most_spin": [{"atom": "Fe108", "spin": 3.01}], "other_minima": [{"uncorrected_energy_over_this_in_hse06_ev": 0.24, "unpaired_electrons": 3}, {"uncorrected_energy_over_this_in_hse06_ev": 0.37, "unpaired_electrons": 5, "carriers": "some trapped elsewhere in the film"}], "unpaired_electrons_tried_in_either_method": [1, 3, 5], "starts": {"HSE06": 3, "r²SCAN": 27}, "largest_force_ev_per_angstrom": 0.017, "relaxed_positions_of_atoms_that_moved_over_0.15_angstrom": {"Hf2": [4.47, 9.91, 5.28], "Hf3": [6.21, 8.96, 2.56], "Hf4": [5.61, 1.05, 4.0], "Hf5": [9.17, 8.92, 1.48], "Hf6": [10.03, 3.12, 1.09], "Hf7": [3.42, 7.09, 2.85], "Hf9": [6.4, 8.98, 7.79], "Hf11": [6.28, 10.87, 0.1], "Hf12": [7.92, 10.46, 5.0], "Hf13": [5.85, 2.49, 0.65], "Hf15": [9.59, 7.26, 6.44], "O18": [7.73, 10.65, 7.0], "O20": [11.58, 3.46, 7.3], "O21": [1.12, 6.99, 10.05], "O22": [1.79, 1.99, 6.2], "O23": [1.11, 4.37, 5.33], "O24": [10.85, 7.96, 8.38], "O25": [3.04, 10.81, 3.97], "O27": [9.29, 8.25, 10.62], "O28": [9.58, 1.22, 1.32], "O29": [9.56, 5.65, 3.82], "O30": [0.04, 10.66, 6.74], "O32": [10.34, 5.07, 1.48], "O33": [6.29, 1.46, 2.24], "O35": [1.96, 8.49, 3.09], "O36": [5.19, 0.95, 10.87], "O37": [0.89, 9.57, 9.29], "O38": [7.77, 3.17, 0.28], "O39": [1.74, 7.61, 7.65], "O40": [2.33, 3.1, 2.53], "O41": [7.54, 4.72, 8.99], "O42": [6.41, 9.06, 5.71], "O43": [0.26, 2.57, 1.07], "O45": [8.4, 8.17, 8.03], "O46": [6.76, 10.24, 9.36], "O47": [8.17, 11.95, 10.62], "O48": [2.67, 2.74, -0.07], "O49": [9.79, 11.7, 4.87], "O50": [3.05, 6.9, 0.9], "O53": [11.12, 2.41, 4.91], "O54": [9.68, 10.27, 8.96], "O55": [1.45, 4.85, 0.65], "O56": [2.31, 9.25, 5.64], "O58": [11.37, 6.82, 5.64], "O59": [4.56, 8.49, 3.83], "O60": [8.15, 2.2, 8.87], "O62": [3.2, 5.32, 9.82], "O63": [4.48, 2.7, 4.07], "O66": [5.1, 9.66, 1.09], "O68": [6.29, 5.6, 0.09], "O69": [5.41, 6.92, 2.27], "O70": [7.33, 5.09, 2.44], "O71": [2.23, 6.69, 5.19], "O73": [3.55, 5.22, 3.48], "O74": [0.29, 10.21, 4.21], "O75": [7.53, 10.2, 1.43], "O76": [9.15, 3.15, 3.03], "O77": [0.48, 5.83, 3.34], "O78": [9.5, 5.58, 7.4], "O79": [5.96, 10.76, 3.89], "O80": [7.88, 6.54, 5.7], "O81": [7.54, 7.57, 1.48], "O82": [2.63, 3.11, 8.4], "O83": [10.44, 7.66, 2.3], "O84": [9.8, 9.32, 5.59], "O85": [8.14, 9.16, 3.5], "O86": [7.39, 0.91, 4.85], "O87": [4.68, 3.7, 1.65], "O88": [4.6, 0.25, 5.68], "O89": [4.2, 7.91, 6.47], "Si90": [9.5, 8.67, 9.12], "Si92": [3.34, 3.64, 9.74], "Si93": [0.77, 8.03, 8.87], "Si94": [10.64, 6.13, 2.65], "Si96": [10.87, 10.54, 5.34], "Si98": [3.8, 3.7, 3.01], "Si99": [1.85, 9.75, 4.07], "Si100": [0.53, 2.99, 5.92], "Si102": [0.82, 5.88, 4.92], "Si103": [2.18, 6.13, 10.89], "Si104": [8.2, 3.51, 9.79], "Si105": [1.66, 3.3, 1.09], "Si107": [2.62, 7.8, 6.32], "Fe108": [5.92, 6.92, 5.94]}}]}